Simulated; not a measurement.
{"material": "Hf0.5Zr0.5O2 with Y on 6.25% of the cation sites and H on 3.12% of the anion sites, stress-free", "series": ["Hf0.5Zr0.5O2 with 2 Y on cation sites and 2 X on anion sites, in a cell of 32 formula units, stress-free: the element X changes", "Hf0.5Zr0.5O2 with 2 X on cation sites and 2 H on anion sites, in a cell of 32 formula units, stress-free: the element X changes", "Hf0.5Zr0.5O2 with n Y on cation sites and n H on anion sites, in a cell of 32 formula units, stress-free: the number n changes", "Fluorite oxides with 2 Y on cation sites and 2 H on anion sites, in a cell of 32 formula units, stress-free: the host changes"], "method": "Plane-wave PAW DFT in our DFT code, with static nuclei, in a neutral periodic cell of 32 formula units, Hf15Zr15Y2O62H2. Structures were searched with the learned potential PET-MAD, which also proposed the steps, and relaxed on r²SCAN+rVV10's forces at the k-point (¼, ¼, ¼). Values in r²SCAN, PBEsol and LDA are each relaxed again in that functional, on its own lattice, and HSE06's are single points on the r²SCAN+rVV10 structures. Energies, gaps and charges are taken on four k-points that include Γ, after a search for lower electronic states, which also tries spin in the main method, and in the others if the gap is narrow. A gap is between the last filled and the first empty level there, a defect's included. The smooth cutoff is centred at 570 eV, or 510 eV in HSE06. The cell's edges are free and its angles held. The polar phase's long axis is a, its polar and spacer layers alternate along b, and its polar axis is c. Space groups are those of the pure oxides. The starting state was tested for a plateau by relaxing its atoms further, towards 0.001 eV/Å, and then its cell if they moved, and any fall of over 0.5 meV per formula unit was kept. The reversed states and any minimum on a route weren't tested so. The cations are in one fixed quasi-random arrangement. Coordinations are Hoppe's effective ones, with their weighted bond lengths. The dopants' and vacancies' sites aren't searched again in the reversed state, so it can differ in energy. Uniform reversal is a climbing elastic band on which the rows of anions along c are held in step, as is the ions' net shift along a and b. The atoms are otherwise free. A barrier is its top over the starting state. That top wasn't tested for a second unstable direction, so a lower way may lie beside it. The polarisation is half the charge that a reversal moves along c, by Berry phases. Those phases, and the images' and the reversed state's energies, are at (¼, ¼, ¼). The steepest slope is the field along c at which the band's own path would run downhill throughout. Nothing is relaxed in a field, so it only estimates the intrinsic coercive field. Real films switch by nuclei and moving walls, at lower fields. The free path holds no atoms, and its barrier depends on the cell's size. It was searched with PET-MAD, on which its way between the saddles rests. The other methods have only the saddle that is highest in the main one.", "known_errors": ["The checks against measurements give mean differences, for r²SCAN+rVV10 unless another method is named. Our marks were set beforehand. A value's is in brackets, and changes between compositions or stresses have to be within 50% of their size, with 80% going the right way.", "The polarisation by the tetragonal route, against spontaneous ones inferred from Y-doped HfO2 films: 12% off on 3 values (mark 20%). This met our marks.", "That polarisation, against √3 times the remanent one of (111) HfO2 films with Ce, Y or Zr: 2.1 times as large on 5 values (mark 20%); the changes are 46% off; 2 of 2 go the right way. This missed our marks. A remanent value counts only the part of a film that is polar and switches.", "The steepest slope of a uniform reversal's energy against its polarisation, on the route where it's least, against the coercive fields along c of (111) HfO2 films with Ce, Y or Zr: 7.7 times as large on 5 values (mark 50%). This missed our marks. Films switch by nuclei and moving walls.", "Barriers have no measured values. Other dopants weren't checked, nor the effects of vacancies or strain.", "VASP's r²SCAN+rVV10 differs by 4% on 22 barriers (of 74 meV per formula unit on average).", "In undoped crystals, on 24 barriers (of 106 meV per formula unit on average), the differences from the RPA are 5% for r²SCAN+rVV10, 7% for r²SCAN, 5% for PBEsol, 9% for LDA and 12% for HSE06.", "The free path is searched twice, the second time harder, and the lower sound one is kept. ", "Our DFT code warns that the Berry phases' mesh is coarse, but 2×2×4 k-points changed 15 polarisations by 0.3% at most.", "Another quasi-random arrangement of the dopants changed 48 uniform barriers by 11% on average, and 37 meV per formula unit at most."], "doubts": ["Some of these results are doubtful; see the notes after them."], "starting_state": {"r²SCAN+rVV10": {"a_b_c_A": [5.258, 5.053, 5.084], "volume_per_cation_site_A3": 33.76, "by_element": {"Y": {"coordination": 6.9, "bond_A": 2.255, "bader_charge_e": 2.23}, "Hf": {"coordination": 6.8, "bond_A": 2.131, "bader_charge_e": 2.72}, "Zr": {"coordination": 6.7, "bond_A": 2.143, "bader_charge_e": 2.68}, "O": {"coordination": 3.4, "bond_A": 2.14, "bader_charge_e": -1.36}, "H": {"coordination": 3.0, "bond_A": 2.148, "bader_charge_e": -0.66}}, "mean_anion_shifts_from_fluorite_A": {"tetragonal_along_a": 0.35, "polar_along_c": 0.279, "antipolar_along_c": 0.276}}, "gap_eV": {"r²SCAN+rVV10": 4.54, "HSE06": 5.66}}, "uniform_reversal": {"by the tetragonal structure": {"motion": "The threefold oxygens go back through their fluorite sites, and the same layers end polar.", "barrier_meV_per_formula_unit": {"r²SCAN+rVV10": 57.1, "r²SCAN": 56.1, "PBEsol": 54.1, "LDA": 51.9, "HSE06": 55.2}, "polarisation_uC_per_cm2": {"r²SCAN+rVV10": 49.7, "r²SCAN": 47.9, "PBEsol": 50.3, "LDA": 52.2}, "steepest_slope_as_a_field_there_and_back_MV_per_cm": {"r²SCAN+rVV10": [11.6, 10.5], "r²SCAN": [11.6, 10.2], "PBEsol": [11.2, 10.1], "LDA": [10.5, 10.2]}, "reversed_state's_energy_meV_per_formula_unit": {"r²SCAN+rVV10": 19.6, "r²SCAN": 19.0, "PBEsol": 18.2, "LDA": 18.9}, "r²SCAN+rVV10": {"tetragonal_minimum": "yes", "anions'_mean_travel_against_the_cations_A": 0.554, "effective_charge_of_an_anion_over_that_travel_e": -1.89, "images": {"charge_switched_uC_per_cm2": [0.0, 6.8, 13.5, 20.8, 28.5, 35.4, 49.2, 61.6, 71.9, 79.4, 86.4, 92.9, 99.5], "energy_meV_per_formula_unit": [0.0, 6.6, 21.8, 38.2, 48.2, 50.2, 47.1, 52.0, 57.0, 52.5, 39.6, 25.8, 19.6], "largest_force_left_eV_per_A": 0.06}}, "top": {"r²SCAN+rVV10": {"a_b_c_A": [5.222, 5.08, 5.094], "volume_per_cation_site_A3": 33.78, "by_element": {"Y": {"coordination": 7.3, "bond_A": 2.266, "bader_charge_e": 2.23}, "Hf": {"coordination": 6.3, "bond_A": 2.121, "bader_charge_e": 2.73}, "Zr": {"coordination": 6.5, "bond_A": 2.141, "bader_charge_e": 2.69}, "O": {"coordination": 3.2, "bond_A": 2.138, "bader_charge_e": -1.36}, "H": {"coordination": 2.9, "bond_A": 2.135, "bader_charge_e": -0.65}}, "mean_anion_shifts_from_fluorite_A": {"tetragonal_along_a": 0.29, "polar_along_c": -0.115, "antipolar_along_c": -0.09}}, "gap_eV": {"r²SCAN+rVV10": 4.69, "HSE06": 5.73}}}, "with the layers changing roles": {"motion": "The spacer layers turn polar as the polar ones turn into spacers. Halfway is the Pbcn structure, or the tetragonal one where the antipolar shift vanishes.", "barrier_meV_per_formula_unit": {"r²SCAN+rVV10": 105.0, "r²SCAN": 77.7, "HSE06": 67.4}, "HSE06_along_the_band": {"about": "The r²SCAN+rVV10 top is image 6, where the start is 0. HSE06 was run on each inner image whose r²SCAN+rVV10 energy over the start is positive and exceeds 80% of HSE06's at that top, and its highest counts as its top. Its own path wasn't relaxed.", "energy_by_image_meV_per_formula_unit": {"2": 36.0, "3": 55.9, "4": 58.4, "5": 52.9, "6": 46.4, "7": 53.9, "8": 54.1, "9": 67.4, "10": 53.4}}, "another_way": "In r²SCAN+rVV10 this band keeps an antipolar shift halfway, as the Pbcn structure does. A second band to the same state, begun by the tetragonal structure, has a barrier of 66.4 meV per formula unit. So this route's other values aren't for the lowest way to that state.", "polarisation_uC_per_cm2": {"r²SCAN+rVV10": 50.8, "r²SCAN": 48.8, "PBEsol": 51.4, "LDA": 53.7}, "steepest_slope_as_a_field_there_and_back_MV_per_cm": {"r²SCAN+rVV10": [17.3, 12.4], "r²SCAN": [14.3, 10.4]}, "reversed_state's_energy_meV_per_formula_unit": {"r²SCAN+rVV10": 24.9, "r²SCAN": 24.2, "PBEsol": 23.3, "LDA": 25.5}, "no_field": "In PBEsol and LDA the band takes another way, or is too irregular for one.", "antipolar_shift_near_halfway_A": {"r²SCAN+rVV10": 0.35, "r²SCAN": 0.35, "PBEsol": 0.01, "LDA": 0.01}, "r²SCAN+rVV10": {"anions'_mean_travel_against_the_cations_A": 0.556, "effective_charge_of_an_anion_over_that_travel_e": -1.93, "images": {"charge_switched_uC_per_cm2": [0.0, 10.6, 22.0, 32.3, 40.7, 46.8, 49.2, 48.0, 47.9, 61.8, 77.0, 91.2, 101.6], "energy_meV_per_formula_unit": [0.0, 14.9, 53.8, 86.2, 100.6, 104.1, 105.1, 104.2, 104.1, 100.6, 70.9, 36.8, 24.9], "largest_force_left_eV_per_A": 0.05}}, "top": {"r²SCAN+rVV10": {"a_b_c_A": [5.635, 5.0, 5.193], "volume_per_cation_site_A3": 36.58, "by_element": {"Y": {"coordination": 6.0, "bond_A": 2.23, "bader_charge_e": 2.24}, "Hf": {"coordination": 5.8, "bond_A": 2.08, "bader_charge_e": 2.73}, "Zr": {"coordination": 5.7, "bond_A": 2.092, "bader_charge_e": 2.69}, "O": {"coordination": 2.9, "bond_A": 2.09, "bader_charge_e": -1.36}, "H": {"coordination": 3.0, "bond_A": 2.143, "bader_charge_e": -0.66}}, "mean_anion_shifts_from_fluorite_A": {"tetragonal_along_a": 0.536, "polar_along_c": 0.013, "antipolar_along_c": 0.354}}, "gap_eV": {"r²SCAN+rVV10": 4.89, "HSE06": 5.99}}}, "across the cation planes": {"motion": "The threefold oxygens go on through a plane of cations, by the Pbcm structure. That moves charge the opposite way to the other two routes.", "barrier_meV_per_formula_unit": {"r²SCAN+rVV10": 141.2, "r²SCAN": 153.3, "PBEsol": 145.0, "LDA": 142.2, "HSE06": 172.2}, "polarisation_uC_per_cm2": {"r²SCAN+rVV10": 66.1, "r²SCAN": 67.3, "PBEsol": 65.9, "LDA": 65.9}, "steepest_slope_as_a_field_there_and_back_MV_per_cm": {"r²SCAN+rVV10": [14.9, 14.7], "r²SCAN": [15.7, 15.5], "PBEsol": [15.5, 15.3], "LDA": [15.6, 15.5]}, "reversed_state's_energy_meV_per_formula_unit": {"r²SCAN+rVV10": 1.5, "r²SCAN": 1.4, "PBEsol": 1.0, "LDA": 1.1}, "r²SCAN+rVV10": {"anions'_mean_travel_against_the_cations_A": 0.713, "effective_charge_of_an_anion_over_that_travel_e": -1.95, "images": {"charge_switched_uC_per_cm2": [0.0, 8.2, 18.9, 33.2, 49.2, 66.0, 82.9, 99.0, 113.2, 123.8, 132.1], "energy_meV_per_formula_unit": [0.0, 9.0, 37.1, 81.8, 123.9, 141.2, 124.0, 82.4, 38.4, 10.6, 1.5], "largest_force_left_eV_per_A": 0.04}}, "top": {"r²SCAN+rVV10": {"a_b_c_A": [5.289, 5.0, 4.99], "volume_per_cation_site_A3": 32.99, "by_element": {"Y": {"coordination": 6.8, "bond_A": 2.257, "bader_charge_e": 2.22}, "Hf": {"coordination": 6.1, "bond_A": 2.104, "bader_charge_e": 2.71}, "Zr": {"coordination": 6.1, "bond_A": 2.126, "bader_charge_e": 2.67}, "O": {"coordination": 3.1, "bond_A": 2.108, "bader_charge_e": -1.35}, "H": {"coordination": 2.1, "bond_A": 2.079, "bader_charge_e": -0.66}}, "mean_anion_shifts_from_fluorite_A": {"tetragonal_along_a": 0.369, "polar_along_c": 0.623, "antipolar_along_c": 0.623}}, "gap_eV": {"r²SCAN+rVV10": 4.72, "HSE06": 5.76}}}}, "easiest_uniform_route": {"r²SCAN+rVV10": "by the tetragonal structure", "r²SCAN": "by the tetragonal structure", "HSE06": "by the tetragonal structure", "note": "r²SCAN+rVV10 counts the second band with the layers changing roles. The other methods have only the first bands."}, "lowest_free_path_found": {"search": "PET-MAD relaxed 14 paths, towards 3 reversed states. The one that was kept, by its r²SCAN+rVV10 top, began as the route across the cation planes, taken by single rows of oxygen. It has 6 high summits in PET-MAD, of which r²SCAN+rVV10 refined 1. No path began from the second, lower band with the layers changing roles, which might have led to a lower one.", "barrier_meV_per_formula_unit": {"r²SCAN+rVV10": 46.2, "r²SCAN": 50.4, "PBEsol": 45.5, "LDA": 44.9, "HSE06": 55.5}, "PET-MAD": {"deepest_well_on_the_way_under_both_polar_states_meV_per_formula_unit": 9}, "r²SCAN+rVV10": {"barrier_eV_per_cell": 1.48, "barrier_over_the_lowest_uniform_one": 0.81, "rows_of_oxygen_at_the_top": {"under a fifth of the way": 0, "on their way": 4, "over four fifths of the way": 4}}, "top": {"r²SCAN+rVV10": {"a_b_c_A": [5.249, 5.026, 5.079], "volume_per_cation_site_A3": 33.5, "by_element": {"Y": {"coordination": 6.9, "bond_A": 2.258, "bader_charge_e": 2.22}, "Hf": {"coordination": 6.7, "bond_A": 2.126, "bader_charge_e": 2.71}, "Zr": {"coordination": 6.7, "bond_A": 2.146, "bader_charge_e": 2.68}, "O": {"coordination": 3.4, "bond_A": 2.137, "bader_charge_e": -1.36}, "H": {"coordination": 2.9, "bond_A": 2.147, "bader_charge_e": -0.66}}, "mean_anion_shifts_from_fluorite_A": {"tetragonal_along_a": 0.319, "polar_along_c": 0.811, "antipolar_along_c": 0.809}}, "gap_eV": {"r²SCAN+rVV10": 4.51, "HSE06": 5.54}}}, "changes": {"from": "Hf0.5Zr0.5O2, stress-free", "the barrier to uniform reversal by the tetragonal structure, in meV per formula unit": {"r²SCAN+rVV10": -5.1, "r²SCAN": -5.0, "PBEsol": -5.1, "LDA": -5.0, "HSE06": -4.2, "methods_agree_on_the_sign": "yes"}, "the barrier to uniform reversal with the layers changing roles, in meV per formula unit": {"r²SCAN+rVV10": 6.7, "r²SCAN": 7.6, "HSE06": 13.1, "methods_agree_on_the_sign": "yes among these, but there is no value in PBEsol and LDA"}, "the barrier to uniform reversal across the cation planes, in meV per formula unit": {"r²SCAN+rVV10": -7.0, "r²SCAN": -8.5, "PBEsol": -7.4, "LDA": -6.1, "HSE06": -9.3, "methods_agree_on_the_sign": "yes"}, "the barrier on the lowest free path found, in meV per formula unit": {"r²SCAN+rVV10": -10.6, "r²SCAN": -11.0, "PBEsol": -10.8, "LDA": -11.0, "methods_agree_on_the_sign": "yes"}, "the polarisation that reverses by the tetragonal structure, in μC/cm²": {"r²SCAN+rVV10": -4.1, "r²SCAN": -4.1, "PBEsol": -4.2, "LDA": -4.5, "methods_agree_on_the_sign": "yes"}, "the polarisation that reverses across the cation planes, in μC/cm²": {"r²SCAN+rVV10": -1.2, "r²SCAN": -1.2, "PBEsol": -1.1, "LDA": -0.8, "methods_agree_on_the_sign": "yes"}}, "r²SCAN+rVV10_structure_at_the_top_by_the_tetragonal_structure": {"cell_A": [[10.443, 0.0, 0.0], [0.0, 10.161, 0.0], [0.0, 0.0, 10.187]], "fractional_positions": {"Y": "0.9967 0.0067 0.0248; 0.2513 0.5039 0.2750", "Hf": "0.9943 0.0035 0.5270; 0.0045 0.2530 0.7755; 0.9962 0.4961 0.5202; 0.0086 0.7474 0.2756; 0.2436 0.2476 0.5262; 0.2440 0.7458 0.5271; 0.5084 0.2415 0.2830; 0.5078 0.2496 0.7764; 0.4950 0.5075 0.0236; 0.4911 0.5032 0.5265; 0.5075 0.7413 0.2813; 0.7535 0.0085 0.7718; 0.7382 0.2441 0.0300; 0.7456 0.2474 0.5262; 0.7370 0.7452 0.0326", "Zr": "0.0089 0.2453 0.2761; 0.9936 0.5080 0.0273; 0.0060 0.7439 0.7682; 0.2511 0.9997 0.2746; 0.2551 0.0035 0.7738; 0.2428 0.2456 0.0177; 0.2566 0.5052 0.7769; 0.2413 0.7516 0.0259; 0.4918 0.0055 0.0291; 0.4909 0.0025 0.5255; 0.5089 0.7509 0.7743; 0.7586 0.0017 0.2766; 0.7553 0.5007 0.2771; 0.7578 0.5043 0.7758; 0.7489 0.7461 0.5248", "O": "0.1467 0.1270 0.1492; 0.1024 0.1109 0.3952; 0.1465 0.1159 0.6425; 0.1110 0.1305 0.8910; 0.0932 0.3694 0.1343; 0.1496 0.3586 0.3931; 0.0909 0.3635 0.6350; 0.1591 0.3703 0.8837; 0.1365 0.6259 0.1401; 0.1025 0.6206 0.4008; 0.1472 0.6190 0.6478; 0.1032 0.6211 0.8932; 0.0995 0.8685 0.1482; 0.1632 0.8610 0.3873; 0.0921 0.8645 0.6326; 0.1515 0.8694 0.8852; 0.3936 0.1476 0.1456; 0.3532 0.1335 0.3992; 0.3973 0.1333 0.6504; 0.3552 0.1296 0.8972; 0.4119 0.3853 0.3788; 0.3401 0.3880 0.6297; 0.4092 0.3836 0.8863; 0.3958 0.6325 0.1485; 0.3628 0.6405 0.4069; 0.3990 0.6302 0.6541; 0.3538 0.6310 0.9021; 0.3380 0.8979 0.1231; 0.4141 0.8932 0.3728; 0.3422 0.8851 0.6303; 0.4117 0.8875 0.8795; 0.6405 0.1131 0.1489; 0.6069 0.1111 0.3991; 0.6466 0.1230 0.6487; 0.6027 0.1202 0.8973; 0.5762 0.3596 0.1324; 0.6616 0.3544 0.3803; 0.5909 0.3669 0.6347; 0.6613 0.3658 0.8851; 0.6414 0.6129 0.1489; 0.6066 0.6094 0.3980; 0.6485 0.6214 0.6476; 0.6044 0.6203 0.8992; 0.5840 0.8566 0.1305; 0.6622 0.8547 0.3793; 0.5943 0.8698 0.6351; 0.6719 0.8666 0.8840; 0.8845 0.1426 0.1555; 0.8547 0.1274 0.4059; 0.8977 0.1309 0.6513; 0.8499 0.1364 0.8967; 0.8328 0.3948 0.1211; 0.9063 0.3849 0.3787; 0.8410 0.3857 0.6296; 0.9137 0.3986 0.8743; 0.8911 0.6365 0.1496; 0.8550 0.6285 0.3984; 0.9002 0.6268 0.6446; 0.8535 0.6490 0.8947; 0.8369 0.8873 0.1259; 0.9110 0.8849 0.3827; 0.8437 0.8843 0.6366", "H": "0.3359 0.3970 0.1106; 0.9137 0.8981 0.8588"}}, "notes_on_the_results": {"doubts": ["In PBEsol the band with the layers changing roles settled on another way than in r²SCAN+rVV10, so its top (62.8 meV per formula unit) isn't counted as this route's barrier.", "In LDA the band with the layers changing roles settled on another way than in r²SCAN+rVV10, so its top (62.1 meV per formula unit) isn't counted as this route's barrier.", "In r²SCAN+rVV10 the band with the layers changing roles turns sharply at its highest image, which thus wasn't climbing when the band ended. So that barrier is only that image's height, and may be no saddle's."]}, "run_times": ["tighter r²SCAN+rVV10 relaxations of the phases in our DFT code, 12 runs (96 atoms): 48 to 116 s each on 8 vCPUs (AMD EPYC 9755).", "one route's r²SCAN+rVV10 relaxations and elastic bands in our DFT code, with starts and steps from PET-MAD, 4 runs (96 atoms): 787 to 1,070 s each on 8 vCPUs (AMD EPYC 9755, Intel Xeon 6975P-C).", "a search for paths with PET-MAD, and its r²SCAN+rVV10 saddles in our DFT code, 2 runs (96 atoms): 1,103 to 1,709 s each on 16 vCPUs (AMD EPYC 9755).", "r²SCAN+rVV10 single points in our DFT code, with a search for lower electronic states and Bader charges (96 atoms): 1,677 s on 8 vCPUs (AMD EPYC 9755).", "the phases, bands and saddle relaxed again in r²SCAN, in our DFT code, with steps from PET-MAD (96 atoms): 2,313 s on 8 vCPUs (AMD EPYC 9755).", "tighter r²SCAN relaxations of the phases in our DFT code (96 atoms): 268 s on 8 vCPUs (AMD EPYC 9755).", "r²SCAN single points in our DFT code, with a search for lower electronic states (96 atoms): 773 s on 8 vCPUs (AMD EPYC 9755).", "the phases, bands and saddle relaxed again in PBEsol, in our DFT code, with steps from PET-MAD (96 atoms): 3,399 s on 8 vCPUs (AMD EPYC 9755).", "tighter PBEsol relaxations of the phases in our DFT code (96 atoms): 155 s on 8 vCPUs (AMD EPYC 9755).", "PBEsol single points in our DFT code, with a search for lower electronic states (96 atoms): 176 s on 8 vCPUs (AMD EPYC 9755).", "the phases, bands and saddle relaxed again in LDA, in our DFT code, with steps from PET-MAD (96 atoms): 2,246 s on 8 vCPUs (AMD EPYC 9755).", "tighter LDA relaxations of the phases in our DFT code (96 atoms): 136 s on 8 vCPUs (AMD EPYC 9755).", "LDA single points in our DFT code, with a search for lower electronic states (96 atoms): 175 s on 8 vCPUs (AMD EPYC 9755).", "HSE06 single points in our DFT code, with a search for lower electronic states, 2 runs (96 atoms): 66 to 81 s each on one H100.", "r²SCAN+rVV10 single points in our DFT code, with a search for lower electronic states and Berry phases (96 atoms): 2,279 s on 8 vCPUs (AMD EPYC 9755).", "r²SCAN single points in our DFT code, with a search for lower electronic states and Berry phases (96 atoms): 2,214 s on 8 vCPUs (AMD EPYC 9755).", "PBEsol single points in our DFT code, with a search for lower electronic states and Berry phases (96 atoms): 588 s on 8 vCPUs (AMD EPYC 9755).", "LDA single points in our DFT code, with a search for lower electronic states and Berry phases (96 atoms): 511 s on 8 vCPUs (AMD EPYC 9755).", "r²SCAN+rVV10 single points in our DFT code, with a search for lower electronic states, 3 runs (96 atoms): 186 to 262 s each on 8 vCPUs (AMD EPYC 9755)."]}